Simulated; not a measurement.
{"material": "amorphous SiO₂/largely crystalline HfO₂ with an oxide layer of 75% Lu and 25% Sn", "family": "dipole layers between amorphous silica and largely crystalline hafnia", "design": {"dopant": "Sn", "codopant": "Lu", "share": 75}, "added_cations_1e14_per_cm2": {"Lu": 5.44, "Sn": 1.81}, "method": "Learned potentials made this structure. NEP89 quenched the two films, and PET-MAD relaxed them, and then, with every mass set to 25 u, melted the middle of the stack at 5000 K, held it at 3200 K for 4.5 ps, cooled it to 1400 K in 9 ps and then to 100 K, and relaxed it. r²SCAN at 500 eV (PAW, Γ point, dipole correction) then relaxed it for up to 12 steps, towards 0.12 eV/Å. Atoms tagged 0 stayed where the potentials put them, and those tagged 2 moved as one body. The undoped stacks' and crystalline oxides' values were calculated beforehand in the DFT code, with the same PAW files. A threshold shift is the vacuum step of a blank, which is the same stack with a layer of HfO₂, less this stack's.", "check_against_measurements": "This method missed its check: for six elements, differences between mean shifts were 0.32 V off, where 0.25 was allowed and predicting no change gives 0.44. That supports a large change's direction, and not its size. The other quantities are unchecked. No measured shift was compared for Lu. No measured shift was compared for Sn.", "limits": "There is no silicon channel, gate metal or fixed charge, and the layer was put at the interface by hand. The potentials have no explicit long-range electrostatics. PET-MAD's energies favour large dipoles more than r²SCAN's do, so it probably exaggerates differences between layers. The slab's free faces can set its gap. The melt's height is fixed by an assumed volume for each oxide, which the added thickness mostly repeats.", "note": "This is one small glass. Its step scatters from glass to glass by 0.6 to 1.2 V, depending on the layer, so only the mean of many is a prediction. A state's shares are as the DFT code divides it among the atoms, and another division would give other shares.", "zero_of_the_shifts": "The blank only adds HfO₂ to HfO₂, which should shift nothing, yet its vacuum step lies 0.26 ± 0.05 V from that of the stack with no layer, for an unknown cause. So the zero of these shifts is unsure by about that much, and those from the blank were mostly more negative than the measured ones.", "threshold_shift_of_all_cells_V": {"mean": -0.332, "standard_error": 0.072, "cells": 120, "mean_from_the_stack_with_no_layer": -0.061}, "r2SCAN": {"vacuum_step_hafnia_less_silica_eV": -1.245, "slab_gap_eV": 1.376, "highest_filled_state_shares": {"O": 0.96, "Si": 0.0, "Hf": 0.04, "Lu": 0.0, "Sn": 0.0}, "lowest_empty_state_shares": {"O": 0.55, "Si": 0.03, "Hf": 0.01, "Lu": 0.01, "Sn": 0.4}, "threshold_shift_V": 0.154, "largest_force_left_eV_per_angstrom": 0.932, "dopants": {"Lu": {"effective_coordination_number": 5.01, "oxygen_bond_angstrom": 2.182, "share_of_its_oxygens_on_Si": 0.67, "share_of_its_oxygens_on_Hf": 0.44}, "Sn": {"effective_coordination_number": 3.97, "oxygen_bond_angstrom": 1.975, "share_of_its_oxygens_on_Si": 0.57, "share_of_its_oxygens_on_Hf": 0.43}}, "Si_O_Si_bridges": 37, "oxygens_on_one_Si": 22, "O_O_bonds": 0}, "structure_from_the_learned_potentials": {"cell_angstrom": [10.5, 10.5, 29.0], "elements": "O O O Si O O Si Si O O O O O O Si O O Si Si O O O Si O O Si Si Si Si O O O Si Si O O O O O O O O O Si O Si O O O O O O Si Si Si O Si O Si O Si O O Si O Si Si O O O O O O O Hf Hf O O O Hf O O O Hf O Hf Hf O O O O Hf O Hf O O Hf O Hf O Hf O O Hf O Hf O O O O O O Hf O O O O Hf Hf Hf O O O O O Hf O Hf O O O Hf Hf Hf O O Hf O Hf O O O O O O O Lu O Sn O O O Lu O O O O Lu O Sn Lu Lu O O Lu", "tags": "010101000100110001111001111100000010100001110011001100111000000011110011212111122111122221111111211112222122122221112211222111121211211221221121111111111111111111111", "positions_angstrom": [[1.491, 1.993, 8.641], [2.066, 4.126, 10.151], [9.067, 2.102, 5.136], [6.007, 9.473, 10.616], [9.126, 8.83, 7.293], [5.422, 2.674, 16.407], [10.117, 4.784, 8.017], [3.852, 3.66, 6.304], [1.049, 8.034, 7.36], [5.24, 8.249, 9.849], [8.272, 7.332, 5.293], [5.706, 0.946, 7.862], [7.429, 2.116, 9.616], [0.261, 10.127, 8.866], [5.2, 6.271, 6.919], [8.322, 10.027, 5.098], [3.523, 3.583, 7.865], [0.979, 0.813, 9.709], [7.926, 4.282, 13.328], [6.378, 4.481, 10.199], [1.935, 6.652, 13.54], [2.605, 4.09, 5.392], [10.39, 8.672, 8.296], [3.828, 2.187, 9.973], [0.769, 7.182, 15.62], [6.967, 3.142, 10.814], [8.326, 0.613, 17.041], [9.742, 6.428, 10.446], [1.323, 4.971, 5.767], [8.034, 4.657, 5.489], [4.728, 7.453, 5.913], [4.507, 6.543, 8.366], [7.152, 0.854, 8.614], [3.943, 8.838, 6.209], [2.715, 7.442, 10.056], [4.949, 4.838, 6.215], [9.9, 4.91, 9.589], [9.481, 3.463, 7.313], [6.614, 1.457, 5.417], [8.233, 0.871, 7.395], [0.058, 4.29, 5.027], [7.12, 10.046, 9.568], [3.57, 6.955, 15.515], [3.842, 7.865, 9.042], [1.112, 4.947, 7.395], [1.286, 8.006, 5.747], [0.052, 1.584, 10.754], [6.077, 2.46, 11.946], [4.82, 10.1, 5.782], [6.773, 6.34, 7.18], [8.265, 6.651, 10.868], [10.223, 7.643, 9.509], [9.26, 3.594, 5.696], [5.319, 1.043, 6.272], [2.714, 3.013, 9.14], [2.48, 9.124, 14.986], [3.577, 1.0, 11.065], [9.29, 6.03, 7.378], [9.034, 8.709, 5.669], [0.013, 8.662, 5.019], [8.076, 6.075, 6.296], [2.578, 8.879, 5.359], [1.52, 6.485, 5.27], [8.101, 0.973, 5.772], [7.974, 5.273, 17.778], [5.361, 1.079, 16.389], [2.186, 7.557, 14.851], [2.294, 0.175, 10.456], [3.565, 8.89, 7.788], [4.25, 2.17, 5.876], [4.894, 0.035, 11.018], [8.351, 3.627, 11.829], [6.891, 5.41, 23.274], [0.188, 5.714, 18.249], [4.179, 5.647, 23.374], [4.576, 9.158, 19.652], [5.061, 7.17, 19.51], [5.496, 8.312, 17.266], [8.341, 7.794, 14.896], [4.296, 1.744, 23.414], [8.203, 0.295, 23.416], [1.419, 4.003, 12.93], [9.951, 3.596, 19.295], [2.432, 0.82, 18.25], [4.225, 4.317, 14.39], [6.961, 7.337, 22.588], [1.397, 3.603, 21.805], [5.258, 7.36, 23.807], [10.477, 3.527, 23.393], [0.178, 10.343, 20.053], [0.671, 1.76, 18.05], [3.84, 5.452, 19.704], [7.361, 4.206, 20.21], [0.743, 5.069, 14.355], [8.32, 1.375, 21.032], [5.952, 5.617, 16.042], [9.554, 9.118, 23.209], [2.272, 4.054, 19.999], [1.187, 3.89, 18.115], [5.183, 4.851, 18.359], [9.654, 1.582, 19.457], [8.02, 8.095, 23.981], [8.306, 6.22, 21.443], [9.169, 5.147, 22.968], [5.686, 1.994, 21.981], [4.397, 9.013, 15.791], [2.71, 2.154, 22.332], [4.89, 5.434, 21.559], [2.956, 2.766, 17.674], [2.325, 5.06, 22.811], [2.974, 0.036, 23.573], [8.478, 9.051, 21.499], [6.381, 3.916, 21.826], [7.21, 3.291, 14.384], [3.332, 9.344, 21.265], [2.729, 9.044, 18.388], [10.252, 6.807, 23.454], [4.169, 8.974, 23.043], [6.33, 6.583, 17.93], [9.294, 8.853, 19.626], [4.626, 3.694, 23.888], [5.487, 0.055, 23.534], [8.014, 3.334, 22.872], [4.459, 6.236, 12.245], [2.498, 6.848, 20.35], [9.001, 5.462, 19.56], [6.798, 0.365, 16.595], [9.381, 1.839, 22.751], [7.944, 7.442, 18.976], [0.202, 0.389, 23.361], [4.272, 0.285, 17.299], [5.18, 6.086, 14.125], [6.823, 0.154, 21.908], [1.468, 7.296, 18.628], [2.741, 0.926, 20.072], [2.872, 7.387, 23.269], [1.683, 0.258, 21.84], [0.05, 7.383, 20.16], [1.289, 6.865, 22.062], [5.794, 8.808, 21.64], [0.321, 1.954, 21.257], [0.025, 5.134, 21.398], [0.831, 8.834, 22.177], [5.931, 0.004, 19.936], [5.555, 8.208, 14.383], [6.669, 8.656, 11.833], [3.89, 4.392, 16.556], [9.318, 10.393, 15.978], [7.256, 9.32, 13.766], [8.508, 2.185, 17.352], [2.714, 5.721, 17.976], [4.918, 0.497, 14.921], [6.246, 6.385, 10.982], [0.274, 6.002, 11.59], [1.426, 4.289, 16.03], [3.378, 1.566, 12.53], [10.443, 8.526, 17.834], [2.464, 5.893, 11.469], [9.315, 4.733, 14.058], [9.72, 8.44, 16.04], [4.912, 2.404, 13.62], [7.301, 3.782, 16.487], [8.575, 10.475, 18.521], [6.878, 5.528, 13.086], [0.157, 3.567, 11.3]]}, "structure_after_r2SCAN": {"cell_angstrom": [10.5, 10.5, 29.0], "elements": "O O O Si O O Si Si O O O O O O Si O O Si Si O O O Si O O Si Si Si Si O O O Si Si O O O O O O O O O Si O Si O O O O O O Si Si Si O Si O Si O Si O O Si O Si Si O O O O O O O Hf Hf O O O Hf O O O Hf O Hf Hf O O O O Hf O Hf O O Hf O Hf O Hf O O Hf O Hf O O O O O O Hf O O O O Hf Hf Hf O O O O O Hf O Hf O O O Hf Hf Hf O O Hf O Hf O O O O O O O Lu O Sn O O O Lu O O O O Lu O Sn Lu Lu O O Lu", "tags": "010101000100110001111001111100000010100001110011001100111000000011110011212111122111122221111111211112222122122221112211222111121211211221221121111111111111111111111", "positions_angstrom": [[1.491, 1.993, 8.641], [1.986, 4.162, 10.104], [9.067, 2.102, 5.136], [5.978, 9.54, 10.637], [9.126, 8.83, 7.293], [5.434, 2.417, 16.07], [10.117, 4.784, 8.017], [3.852, 3.66, 6.304], [1.049, 8.034, 7.36], [5.281, 8.226, 9.923], [8.272, 7.332, 5.293], [5.706, 0.946, 7.862], [7.518, 2.128, 9.549], [0.264, 10.134, 8.806], [5.2, 6.271, 6.919], [8.322, 10.027, 5.098], [3.523, 3.583, 7.865], [0.929, 0.81, 9.67], [7.809, 4.257, 13.233], [6.327, 4.416, 10.022], [1.946, 6.308, 13.51], [2.605, 4.09, 5.392], [10.39, 8.672, 8.296], [3.738, 2.232, 10.037], [0.407, 6.935, 15.321], [6.947, 3.12, 10.694], [8.386, 0.538, 16.878], [9.652, 6.456, 10.448], [1.323, 4.971, 5.767], [8.034, 4.657, 5.489], [4.728, 7.453, 5.913], [4.507, 6.543, 8.366], [7.152, 0.854, 8.614], [3.943, 8.838, 6.209], [2.698, 7.531, 10.013], [4.949, 4.838, 6.215], [9.819, 4.95, 9.577], [9.481, 3.463, 7.313], [6.614, 1.457, 5.417], [8.233, 0.871, 7.395], [0.058, 4.29, 5.027], [7.104, 10.067, 9.6], [3.26, 6.694, 15.627], [3.878, 7.893, 9.04], [1.112, 4.947, 7.395], [1.286, 8.006, 5.747], [-0.091, 1.521, 10.664], [6.019, 2.389, 11.743], [4.82, 10.1, 5.782], [6.773, 6.34, 7.18], [8.156, 6.709, 10.83], [10.197, 7.664, 9.533], [9.26, 3.594, 5.696], [5.319, 1.043, 6.272], [2.679, 3.037, 9.126], [2.1, 8.862, 15.043], [3.492, 0.996, 11.069], [9.29, 6.03, 7.378], [9.034, 8.709, 5.669], [0.013, 8.662, 5.019], [8.076, 6.075, 6.296], [2.578, 8.879, 5.359], [1.52, 6.485, 5.27], [8.101, 0.973, 5.772], [7.892, 5.08, 17.667], [5.506, 0.827, 16.004], [1.957, 7.28, 14.789], [2.201, 0.192, 10.485], [3.565, 8.89, 7.788], [4.25, 2.17, 5.876], [4.774, 0.019, 10.897], [8.276, 3.667, 11.736], [6.807, 5.178, 23.172], [0.08, 5.486, 18.145], [4.095, 5.415, 23.272], [4.497, 8.954, 19.662], [4.955, 6.97, 19.382], [5.54, 8.108, 17.138], [8.201, 8.214, 14.643], [4.212, 1.512, 23.311], [8.119, 0.063, 23.314], [1.028, 3.644, 12.941], [9.886, 3.366, 19.21], [2.472, 0.738, 17.993], [4.08, 4.199, 14.264], [6.877, 7.105, 22.486], [1.313, 3.371, 21.703], [5.174, 7.128, 23.705], [10.393, 3.295, 23.291], [0.1, 10.089, 19.98], [0.666, 1.545, 17.977], [3.754, 5.261, 19.612], [7.27, 4.005, 20.11], [0.556, 4.819, 14.316], [8.251, 1.133, 20.917], [5.862, 5.467, 15.889], [9.47, 8.886, 23.107], [2.208, 3.83, 19.906], [1.111, 3.694, 18.049], [5.078, 4.656, 18.233], [9.638, 1.353, 19.404], [7.936, 7.863, 23.878], [8.222, 5.988, 21.341], [9.085, 4.915, 22.866], [5.602, 1.762, 21.878], [3.963, 8.645, 16.185], [2.626, 1.922, 22.23], [4.805, 5.202, 21.457], [2.957, 2.606, 17.564], [2.241, 4.828, 22.709], [2.89, -0.196, 23.471], [8.394, 8.819, 21.397], [6.297, 3.684, 21.724], [7.075, 3.145, 14.132], [3.211, 9.084, 21.188], [2.879, 8.753, 17.937], [10.168, 6.575, 23.352], [4.085, 8.742, 22.941], [6.269, 6.354, 17.858], [9.178, 8.651, 19.502], [4.542, 3.462, 23.786], [5.403, -0.177, 23.432], [7.93, 3.102, 22.77], [4.374, 6.168, 12.098], [2.379, 6.664, 20.202], [8.892, 5.227, 19.491], [6.883, 0.091, 16.431], [9.296, 1.607, 22.648], [7.832, 7.226, 18.923], [0.117, 0.157, 23.259], [4.178, 0.159, 16.672], [4.994, 5.947, 13.998], [6.739, -0.078, 21.806], [1.298, 7.014, 18.498], [2.778, 0.521, 19.818], [2.788, 7.155, 23.167], [1.599, 0.026, 21.738], [-0.082, 7.181, 20.004], [1.205, 6.633, 21.96], [5.71, 8.576, 21.538], [0.271, 1.707, 21.157], [-0.058, 4.91, 21.282], [0.747, 8.602, 22.074], [5.879, -0.246, 19.793], [5.1, 8.024, 14.417], [6.661, 9.007, 12.014], [3.808, 4.235, 16.454], [9.458, 10.469, 15.788], [6.628, 9.184, 13.936], [8.448, 2.103, 17.131], [2.584, 5.468, 17.893], [5.452, 0.282, 14.424], [6.148, 6.264, 10.829], [0.168, 6.006, 11.611], [1.292, 4.074, 15.967], [3.371, 1.476, 12.573], [10.362, 8.317, 17.628], [2.364, 5.959, 11.325], [9.048, 4.72, 14.186], [9.798, 8.534, 15.779], [4.978, 2.388, 13.494], [7.291, 3.694, 16.232], [8.616, 10.331, 18.32], [6.728, 5.475, 12.983], [0.025, 3.494, 11.166]]}, "run_times": ["melt and quench of 2 cells with the learned potential PET-MAD, 64 runs (165 atoms): 3,863 to 7,156 s each on 4 vCPUs (AMD EPYC).", "r²SCAN relaxation, 128 runs (165 atoms): 141 to 1,082 s each on 16 vCPUs (AMD EPYC, Intel Xeon).", "HSE06 single point, 4 runs (165 atoms): 471 to 678 s each on 16 vCPUs (AMD EPYC)."]}